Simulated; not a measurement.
{"step": "Al(CH3)2Cl* → Al(CH3)Cl* + CH3*", "covered_by": "Ti*, 25 in the cell, or 17.9 a nm²", "face": "Al₃Ti(110)", "about": "Part of a network of reactions for the thermal atomic layer deposition of Al3Ti on itself. The slab was cut from the crystal at rev-vdW-DF2's lattice (a = 3.833, c = 8.610 Å), and is 8.1 Å thick, with its lowest 57% of atoms held and Al outermost. In rev-vdW-DF2 it had the lowest surface energy of 23 endings of 9 low-index faces that aren't polar, each in its smallest cell, at chemical potentials midway between those of the film's equilibria with its two neighbouring solids. In rev-vdW-DF2's tests of this slab with Cl, CO and an adatom, a finer k-mesh than the energies' moved an energy of adsorption by up to 0.03 eV (1.9%), a wider cell (where the site was the same) by 0.007 eV (0.5%), and more held layers by 0.07 eV (4.5%), where the percentages are of those energies' mean size.", "method": "Plane-wave PAW DFT in our DFT code. rev-vdW-DF2 made the structures and vibrations, from starts that learned potentials proposed, and r²SCAN+rVV10, optB88-vdW and RPBE are single points on those structures. optB88-vdW is close kin to rev-vdW-DF2, so their agreement shows little. RPBE has no dispersion, so it binds large fragments too weakly, to the slab and to each other. A star marks what is adsorbed. Energies are electronic, with no zero-point energy unless they say so. PET-MAD ran with D3 dispersion. The slab is Al66Ti18, with its lowest 48 atoms held, in a cell of 1.40 nm² by 27.5 Å, with a dipole correction. Its k-mesh is 2×2 shifted for structures and 3×3 shifted for energies, which are extrapolated from a Gaussian smearing of 0.2 eV. Each energy had a search for lower electronic states. rev-vdW-DF2's also tested for a magnet, and the other methods have spin only where it found one. But r²SCAN+rVV10, which favours magnets, was tried with spin on this layer in any case. In a bond or a structure the slab's atoms are marked (s) and the layer's (l), and z is from the slab's highest atom under the layer alone. Atoms count as bonded within 1.22 times the sum of their covalent radii plus 0.1 Å, and hollows of different stacking aren't told apart. Wavenumbers are with the slab held still, so by the reduced mass the stretch of a bond to one of its atoms is too low, by up to about half where that atom is much the lighter. The layer is held still too, so the stretch of a heavy atom's bond to one of its light atoms can be several times too low. The layer serves as the surface. Its atoms stay near their places in the lowest arrangement found in which all touch the slab, and none of the slab's moves by over about 1.8 Å. Each energy is taken against that layer alone. Whatever the equation names is added to the whole layer. Whether such a layer would form, or last at a process's temperature, isn't tested here. Each reactant and product is at its lowest found, in a cell of its own with the whole layer.", "the_layer_alone_in_rev-vdW-DF2": {"copies_by_their_bonds": {"Ti to 1 Al": 11, "Ti to 4 Al and 1 Ti": 6, "Ti to 5 Al": 6, "Ti to 2 Al": 2}, "contacts_of_bonding_length_between_copies": {"Ti–Ti": 77}, "it_rebuilds_the_face": "It moves atoms of the slab by up to about 1.1 Å."}, "search": "The learned potential PET-MAD began 18 scans and 40 guesses with the bonds half made, and refined the lowest. DFT tried 2 of its lowest paths, and a lower one may exist. Moves between sites are taken to be faster than the step.", "known_errors": ["Against 15 barriers of small molecules on Ru, Rh, Ir and NiAl, derived from measurements (three are those of functionals that match molecular beams, one of them RPBE), the mean absolute error was 0.41 eV (46% of the mean size) in rev-vdW-DF2, 0.50 (55%) in r²SCAN+rVV10, 0.35 (39%) in optB88-vdW and 0.16 (18%) in RPBE. On average rev-vdW-DF2 put the 7 from the gas 0.56 eV (77%) too low, the 5 splittings on the surface 0.29 eV (31%) too low and the 3 recombinations 0.28 eV (22%) too high. In rev-vdW-DF2, 29 differences between them of over 0.2 eV (0.87 on average) were 58% off, and 86% had the right sign. So rev-vdW-DF2 missed our pass mark (0.2 eV and 25%, with differences under 50% off and 85% right in sign). RPBE met it. Trends between faces are barely tested. No measured case had a halogen, a precursor or a large ligand, or was on Mo or a silicide.", "In all 26 whole reactions that were checked against tabulated enthalpies (of metal halides, carbonyls and RuO₄), all four methods put the way from the gaseous precursor to the film too far uphill, by a mean 1.6 to 1.9 eV a molecule (47% to 57% of the mean size). Their spread doesn't show this error, and how it's shared among the steps is unknown.", "That check is of clean faces. Among spectators only two values were checked, water's binding among O on Ru and CO's barrier to burning among O on Rh (with 0.44 of a layer, against the measured 0.5), and the mean absolute error was 0.18 eV (20% of the mean size) in rev-vdW-DF2, 0.33 (37%) in r²SCAN+rVV10, 0.18 (21%) in optB88-vdW and 0.27 (30%) in RPBE. These are too few for a pass.", "A lower arrangement may exist. A fragment that is no step's reactant has seldom had such a start.", "Of 161 random states and tops on covered faces, a search twice as long from another seed found one lower by over 0.1 eV for 29 (18%), by 1.12 eV at most, and only a higher one for 25. It found one for 1 of the 2 that had none.", "In 14 random cases with no spin in the narrower cells, VASP's r²SCAN+rVV10 gave the saddles' heights over their two ends within 0.008 eV of this program's on average (1.0% of their mean size), and 0.04 eV at worst."], "outcome": "The top is a saddle that was converged on DFT's forces, with a negative curvature along its mode. DFT relaxations from its two sides gave the structures before and after it. Those could stop at 0.05 eV/Å, so either may be a shelf and no true minimum.", "top_above_the_reactants_eV": {"covered": {"rev-vdW-DF2": 0.04, "r²SCAN+rVV10": 0.16, "optB88-vdW": 0.11, "RPBE": 0.31, "range": "0.27 eV, 174% of their mean size (0.12 eV without RPBE)"}}, "top_above_the_free_molecule_eV": {"covered": {"rev-vdW-DF2": -3.74, "r²SCAN+rVV10": -4.01, "optB88-vdW": -3.59, "RPBE": -2.26, "range": "1.75 eV, 51% of their mean size (0.42 eV without RPBE)", "signs": "agree"}}, "rates": {"about": "By transition-state theory, at kT/h over the highest in free energy of the top and the two sides, with no tunnelling, diffusion or count of equivalent paths. Where two fragments meet, a constant is per site, and is to be multiplied by both coverages. The adsorbate's atoms vibrate harmonically on a rigid slab, with imaginary modes and those under 50 cm⁻¹ raised to that, which understates the entropy of what is loosely bound. They leave out the layer's own vibrations and the entropy of its arrangements. The products apart have no energy here, so no rise to them is counted.", "°C": [200, 300, 400], "forward": {"rev-vdW-DF2_zero_point_change_to_the_top_eV": -0.05, "rev-vdW-DF2_prefactor_over_the_top_at_300_°C_per_s": "2.3e+11", "log10_rate_constant_per_s": {"rev-vdW-DF2": [11.5, 11.4, 11.4], "r²SCAN+rVV10": [10.1, 10.3, 10.4], "optB88-vdW": [10.7, 10.8, 10.9], "RPBE": [8.6, 9.1, 9.4], "range": [2.9, 2.3, 2.0], "range_without_RPBE": [1.4, 1.1, 1.0]}}, "from_the_gas": {"about": "Of an ideal gas that is trapped at every collision, and then either leaves or takes this step, on 15 sites a nm².", "collisions_per_site_and_s_at_10_Pa": [8400.0, 7600.0, 7000.0], "log10_chance_per_collision": {"rev-vdW-DF2": [0.0, 0.0, 0.0], "r²SCAN+rVV10": [0.0, 0.0, 0.0], "optB88-vdW": [0.0, 0.0, 0.0], "RPBE": [0.0, 0.0, 0.0], "range": [0.0, 0.0, 0.0], "range_without_RPBE": [0.0, 0.0, 0.0]}}}, "in_rev-vdW-DF2": {"apart": {"Al(CH3)2Cl*": "Al to 7 Ti; C to 1 Ti (×2); Cl to 2 Ti", "CH3*": "C to 3 Ti"}, "along_the_path": {"before": {"eV_against_the_top_on_the_structures_mesh": -0.01, "parting_Al1–C2_Å": 2.28, "bonded": "Al to 6 Ti; C to 3 Ti; H to 2 Ti; C to 2 Ti; Cl to 2 Ti"}, "top": {"eV_against_the_top_on_the_structures_mesh": 0.0, "parting_Al1–C2_Å": 2.55, "bonded": "Al to 6 Ti; C to 3 Ti; H to 1 Ti (×2); C to 2 Ti; Cl to 2 Ti"}, "after": {"eV_against_the_top_on_the_structures_mesh": -0.78, "parting_Al1–C2_Å": 3.66, "bonded": "Al to 6 Ti; C to 2 Ti (×2); Cl to 2 Ti"}}, "at_the_top": {"bonds_to_the_slab_Å": {"Al1–Ti(l)": [2.49, 2.66, 2.82, 2.9, 2.91, 3.11], "C2–Ti(l)": [2.26, 2.4, 2.52], "H4–Ti(l)": [2.15], "H5–Ti(l)": [2.08], "C6–Ti(l)": [2.44, 2.47], "Cl10–Ti(l)": [2.61, 2.67]}, "own_bonds_Å": {"Al1–C2": 2.55, "C2–H4": 1.15, "C2–H5": 1.17, "Al1–C6": 2.19, "Al1–Cl10": 2.4}, "bader_charge_e": "not given, as its basins were doubtful", "work_function_eV": {"the_layer_alone": 3.64, "with_it": 3.53}, "wavenumbers_cm-1": "13i 86 107 144 178 188 197 248 284 312 326 337 398 458 526 580 621 662 1107 1253 1294 1357 1398 1408 2120 2461 2711 2795 2912 2921", "structure_Å": "Al1 0.00 0.00 2.66; C2 2.31 0.97 3.14; H3 2.12 0.47 4.11; H4 2.67 2.01 3.47; H5 3.25 0.36 2.78; C6 -0.47 1.76 3.87; H7 -0.39 1.12 4.77; H8 -1.50 2.18 3.97; H9 0.22 2.61 4.09; Cl10 -0.12 -1.92 4.09; Ti(l) 2.26 -0.05 0.83; Ti(l) 1.26 -2.77 2.03; Ti(l) 0.99 2.37 1.96; Ti(l) -0.46 -0.10 0.22; Ti(l) -1.45 -2.36 1.82; Ti(l) -1.72 2.06 1.79; Ti(l) 3.99 2.01 1.77"}}, "notes": ["On the clean face's lowest proposed path DFT found no saddle, as it only falls towards the products, so there is no top to compare."], "doubts": ["Some of these results are doubtful; see the notes after them."], "notes_on_the_results": {"doubts": ["Al(CH3)2Cl* had the program's warning on its electronic state: changed order, unconfirmed state.", "In rev-vdW-DF2 3 of 5 starts of Al(CH3)2Cl* didn't stay as they were. The lowest of those became Al(CH3)Cl* + CH3*, 0.40 eV below the given state, which may be short-lived.", "On PET-MAD 89 of 112 starts of Al(CH3)2Cl* broke up, so it may split as it lands. Its state is only the lowest that stayed whole.", "CH3* had the program's warning on its electronic state: changed order, unconfirmed state.", "The top moves distant atoms of the slab or the layer by up to 0.96 Å, so its energy may include a change of the face itself.", "The top has a moment in r²SCAN+rVV10 that differs from rev-vdW-DF2's by over 2 μB, so that energy may include the slab's own magnetism.", "The top had the program's warning on its electronic state: changed order, unconfirmed state.", "The layer alone had the program's warning on its electronic state: changed order."]}, "run_times": ["a search for a fragment's layers with the learned potential PET-MAD (114 atoms): 2,484 s on 16 vCPUs (AMD EPYC).", "anneals by molecular dynamics, and relaxations with a learned potential, and not DFT (109 atoms): 107 s on one shared H100.", "relaxations with a learned potential, and not DFT (109 atoms): 1 s on one shared H100.", "rev-vdW-DF2 relaxation of a slab in our DFT code, 3 runs (109 atoms): 332 to 416 s each on 16 vCPUs (AMD EPYC, Intel Xeon).", "rev-vdW-DF2 single point on a slab in our DFT code, with a search for lower electronic states, 4 runs (109 to 119 atoms): 36 to 718 s each on 16 vCPUs (AMD EPYC, Intel Xeon).", "a search for a fragment's poses with the learned potential PET-MAD (119 atoms): 2,281 s on 16 vCPUs (Intel Xeon).", "a search for a step's saddles with the learned potential PET-MAD (119 atoms): 1,229 s on 16 vCPUs (AMD EPYC).", "rev-vdW-DF2 search for a saddle and its ends in our DFT code, with the learned potential PET-MAD choosing the steps (119 atoms): 1,249 s on 16 vCPUs (AMD EPYC).", "r²SCAN+rVV10 single point on a slab in our DFT code, with a search for lower electronic states, 2 runs (109 to 119 atoms): 306 to 441 s each on 16 vCPUs (AMD EPYC, Intel Xeon).", "optB88-vdW single point on a slab in our DFT code, with a search for lower electronic states, 2 runs (109 to 119 atoms): 60 to 77 s each on 16 vCPUs (AMD EPYC).", "RPBE single point on a slab in our DFT code, with a search for lower electronic states, 2 runs (109 to 119 atoms): 79 to 184 s each on 16 vCPUs (Intel Xeon).", "r²SCAN+rVV10 single point on a slab in our DFT code, with a search for lower electronic states, 2 runs (109 to 119 atoms): 2,015 to 2,772 s each on 32 vCPUs (AMD EPYC).", "rev-vdW-DF2 force constants of an adsorbate by finite differences in our DFT code, 2 runs (119 atoms): 679 to 1,248 s each on 16 vCPUs (AMD EPYC, Intel Xeon)."]}